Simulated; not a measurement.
{"formula": "Ca3TcO6", "space_group": "R-3", "property": "orbital make-up of the electronic states", "method": {"name": "r²SCAN, with Löwdin's projections of the states", "program": "our DFT code", "known_error": "In our tests on 61 crystals, our DFT code and VASP agreed within 0.05 eV on a centre and 1 point on a share nine times in ten, but another choice of orbitals often changes a share by 10 to 60% of itself, and typically moves a centre by 0.1 eV, or by 0.3 for an early metal's d and 0.7 for a metal's p."}, "notes": ["Our DFT code projects the states on free atoms' orbitals, made orthogonal by Löwdin's method, and our own script averages over energy, so counts and shares are approximate.", "A shell's centre is the mean energy of the middle 80% of its filled states, over all its element's atoms, and its marks are the means around their 10% and 90% points. Its count includes its share of the bonds, so a formally empty shell has one too.", "What a shell has below the lowest energy that is counted, as in the 2s bands of N, O and F, is left out, so its count can be short.", "Energies are from the valence-band top, and states are counted down to −12 eV. A shell may have gaps between its marks, so its centre is a mean and needn't be a level. Weight in a distant band can pull a mark far out, and the centre too.", "The shares of the highest filled and the lowest empty state are means over any states that are degenerate with them. Those within 0.3 eV can differ, since a flatter band nearby can outweigh that state.", "The rest of the states lies in shells that aren't named, such as most elements' outer s, or in no orbital, as between the atoms. Most metals' empty p shells aren't projected on, so their neighbours' counts and shares take in part of that weight.", "The empty d shell of Ca is projected on for the shares, and not for the counts.", "The d shell of Ca is wide enough to take in part of the neighbours' states, so its weight in the filled states can be too high.", "The remaining notes are on the crystal's structure and ground state.", "r²SCAN can choose the wrong magnetic order, or give one to a crystal that really has none."], "caution": "The crystal's structure or ground state is in some doubt; see the notes after the results.", "values": {"filled_shells": {"Tc 4d": {"electrons_per_atom": 4.3, "centre_eV": -5.55, "lower_mark_eV": -6.4, "upper_mark_eV": -1.7}, "O 2p": {"electrons_per_atom": 5.1, "centre_eV": -3.38, "lower_mark_eV": -5.9, "upper_mark_eV": -2.0}}, "shares_within_0.3_eV_of_the_valence_band_top_percent": {"Tc 4d": 51, "O 2p": 41, "Ca 3d": 5, "the rest": 3}, "shares_within_0.3_eV_of_the_conduction_band_bottom_percent": {"Tc 4d": 55, "O 2p": 37, "Ca 3d": 5, "the rest": 3}, "shares_of_the_highest_filled_state_percent": {"Tc 4d": 49, "O 2p": 45, "Ca 3d": 3, "the rest": 3}, "shares_of_the_lowest_empty_state_percent": {"Tc 4d": 56, "O 2p": 34, "Ca 3d": 6, "the rest": 4}, "other_spins_edge_below_the_valence_band_top_eV": 1.53, "other_spins_edge_above_the_conduction_band_bottom_eV": 0.4, "top_and_bottom_have_opposite_spins": false}, "structure": {"cell": {"a": 9.341, "c": 10.888}, "sites": [["Ca", "18f", 0.0425, 0.27, 0.2035], ["Tc", "3a", 0, 0, 0], ["Tc", "3b", 0, 0, 0.5], ["O", "18f", 0.0268, 0.178, 0.8966], ["O", "18f", 0.0268, 0.1848, 0.4036]], "relaxed_in": "r²SCAN", "starting_structure": "a calculated one from the Alexandria database"}, "ground_state": {"method": "r²SCAN", "program": "our DFT code", "energy_above_hull_meV_per_atom": 0, "magnetic_order": "ferromagnetic"}, "notes_on_the_results": {"notes": ["The remaining notes are on the crystal's structure and ground state.", "A distortion to a lower symmetry strains the crystal by up to 0.7% and shifts atoms by up to 0.04 Å, which is averaged out in the structure that is given.", "Without a U, the gap in r²SCAN of a compound with moments on an open d shell can be several times too narrow."]}, "run_times": {"this_property": ["Our DFT code, r²SCAN single point with density of states, 2 runs (20 atoms, 5×5×5 k-mesh, 9×9×9 k-mesh for the density of states, spin-polarised): 93 s to 1.7 min each on 16 vCPUs (AMD EPYC).", "Of these, the runs added for the analysis of the shells (methods run: r²SCAN) used 25 vCPU-minutes.", "Of these, the runs added for the analysis of the band edges (methods run: r²SCAN) used 27 vCPU-minutes.", "A calculation may also rest on runs that weren't added for it."]}}